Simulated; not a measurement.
{"formula": "GaMo4S8", "space_group": "F-43m", "property": "relaxed structure and ground state", "method": {"name": "r²SCAN0", "program": "dft", "in_general": "The crystal is relaxed with density functional theory in a plane-wave PAW code, using r²SCAN0, a hybrid of r²SCAN with a quarter of exact exchange, with spin. DFT starts from a learned potential's guess (PET-MAD or PET-OMat) where that lies near the starting structure, and from the starting structure too where the guess goes far. A few collinear magnetic orders are tried wherever a moment survives, and the relaxation keeps the starting symmetry unless such an order lowers it. All this is at 0 K, for perfectly ordered crystals, without zero-point energy, spin–orbit coupling, a Hubbard U or long-range dispersion forces. Here r²SCAN relaxes each crystal first and searches its magnetic orders. r²SCAN0 then relaxes it again on a coarser k-mesh, and its energy is corrected to the usual mesh by the change that r²SCAN shows between the two. In HSE06, where we tested it, that leaves an error of about 2 meV per atom in an insulator, and up to 20 in a metal. Where both functionals give a crystal no moments and a gap of over 0.15 eV, and r²SCAN shows that the coarser mesh displaces its structure, that is corrected in the same way."}, "structure": {"cell": {"a": 9.737}, "sites": [["Ga", "4a", 0, 0, 0], ["Mo", "16e", 0.3989, 0.3989, 0.3989], ["S", "16e", 0.135, 0.135, 0.135], ["S", "16e", 0.6328, 0.6328, 0.6328]], "relaxed_in": "r²SCAN0", "starting_structure": "a measured one from the Crystallography Open Database", "before_relaxation": {"space_group": "F-43m", "cell": {"a": 9.74}, "sites": [["Ga", "4a", 0, 0, 0], ["Mo", "16e", 0.3974, 0.3974, 0.3974], ["S", "16e", 0.135, 0.135, 0.135], ["S", "16e", 0.6343, 0.6343, 0.6343]]}}, "values": {"volume_Å3_per_atom": 17.75, "density_g_per_cm3": 5.11, "formation_energy_eV_per_atom": -0.981, "band_gap_eV": 1.75, "least_direct_gap_eV": 1.78, "magnetic_order": "ferromagnetic", "net_spin_moment_μB_per_formula_unit": 1.0, "largest_atomic_spin_moment_μB": 0.23}, "measured": ["Measured at an unlisted temperature: a = 9.740 Å (Journal of Solid State Chemistry, 1984; COD 1008242). The relaxed volume is 0.1% smaller. In the measured cell, the relaxed fractional coordinates put every atom within 0.03 Å of its measured place."], "notes_on_the_results": {"notes": ["Relaxed GaMo₄S₈: space group F-43m, 13 atoms in the primitive cell, 17.75 Å³ per atom, 5.11 g/cm³", "Neighbours: Ga has 4 S at 2.28 Å [GaS₄ tetrahedron]. Mo has 6 S (3 at 2.32 and 3 at 2.61 Å) and 3 Mo at 2.79 Å [MoS₆ octahedron, uneven bonds, angles 75 to 104°]. S1 has 1 Ga at 2.28 Å and 3 Mo at 2.61 Å. S2 has 3 Mo at 2.32 Å.", "Formation energy: −0.981 eV per atom, from α-Ga (space group Cmce), bcc Mo (space group Im-3m) and orthorhombic S₈ (space group Fddd).", "Magnetism: undecided, since r²SCAN0 can't rank its best parallel and opposed orders. The results here are for the one that is ferromagnetic, with a net moment of 1.00 μB per formula unit (μ₀M = 0.051 T). The moments within atomic spheres, whose radii are about 0.4 of each atom's shortest bond and so grow with it, are Mo 0.23 and 0.14 μB. r²SCAN searched the magnetic orders from 20 collinear starts, and its best with opposed spins was then relaxed in r²SCAN0 too. In r²SCAN0 that lies 0.5 meV per Mo above parallel spins, which is too little to rank them. In r²SCAN itself, the best order with opposed spins lies 0.7 meV per Mo above parallel spins.", "This order strains the crystal by up to 0.9% and shifts atoms by up to 0.05 Å, which is averaged out in the structure above. Before that averaging, half of Mo has 6 S (2 at 2.31, 1 at 2.32 and 3 at 2.60 Å) and half has 6 S at 2.32 to 2.63 Å.", "r²SCAN had relaxed the crystal to 18.04 Å³ per atom.", "Band gap (r²SCAN0): 1.75 eV, indirect, from X to W. Both edges belong to the minority spin. The least direct gap within one spin is 1.78 eV, at X. On this structure r²SCAN's gap is 0.22 eV, from X to Γ, and its least direct gap within one spin is 0.28 eV."]}, "run_times": {"this_calculation": ["r²SCAN single point, 27 runs: from 4 s (13 atoms, 4×4×4 k-mesh) to 49 s (26 atoms, 72 k-points, spin-polarised, light settings) on 4 vCPUs, summing to 9.6 min.", "r²SCAN single point, 8 runs (spin-polarised): from 10 s (13 atoms, 192 k-points) to 20 s (26 atoms, 96 k-points) on 16 vCPUs (AMD EPYC), summing to 2.0 min.", "r²SCAN relaxation, 2 runs (13 atoms, spin-polarised): 14 s (6×6×6 k-mesh, 5 steps) and 54 s (200 k-points, 11 steps) on 16 vCPUs (AMD EPYC).", "r²SCAN relaxation (13 atoms, 192 k-points, spin-polarised, 2 steps): 29 s on 4 vCPUs (AMD EPYC 9R45).", "r²SCAN0 single point, 2 runs (13 atoms, spin-polarised): 32 s (3×3×3 k-mesh) and 1.8 min (4×4×4 k-mesh) on 16 vCPUs.", "r²SCAN0 single point (26 atoms, 32 k-points, spin-polarised): 76 s on 32 vCPUs (AMD EPYC).", "PBEsol+U single point, 4 runs (spin-polarised): from 7 s (13 atoms, 16 k-points) to 13 s (26 atoms, 8 k-points) on 4 vCPUs, summing to 38 s.", "PBEsol+U search for the lowest filling of the orbitals, 2 runs (spin-polarised, light settings): 46 s (13 atoms, 16 k-points) and 5.4 min (26 atoms, 8 k-points) on 4 vCPUs (AMD EPYC).", "r²SCAN0 single point, 3 runs (13 atoms, 4×4×4 k-mesh): from 32 s to 3.6 min (spin-polarised) on 16 vCPUs, summing to 5.0 min.", "r²SCAN0 single point (26 atoms, 32 k-points, spin-polarised): 6.7 min on 32 vCPUs (AMD EPYC).", "r²SCAN0 relaxation (13 atoms, 4×4×4 k-mesh, spin-polarised, 8 steps): 5.5 min on 16 vCPUs (AMD EPYC).", "r²SCAN0 relaxation (26 atoms, 32 k-points, spin-polarised, 8 steps): 6.0 min on 32 vCPUs (AMD EPYC).", "r²SCAN0 relaxation (13 atoms, 4×4×4 k-mesh, 5 steps): 2.3 min on 16 vCPUs (AMD EPYC).", "r²SCAN single point with band energies, 2 runs (13 atoms, 192 k-points, spin-polarised): 18 s (bands at 95 k-points) and 34 s (bands at 13 k-points) on 16 vCPUs (AMD EPYC).", "r²SCAN0 single point with band energies (13 atoms, 3×3×3 k-mesh, bands at 5 k-points, spin-polarised): 1.7 min on 16 vCPUs (Intel Xeon).", "Together these used 14 vCPU-hours."]}}